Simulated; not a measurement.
{"formula": "TlMo2O2Cl7", "space_group": "P-1", "property": "effective masses", "method": {"name": "r²SCAN+U+rVV10 without spin–orbit coupling or phonons, as the bare bands' conductivity masses, averaged over each edge's carriers at 300 K", "program": "The DFT code and BoltzTraP2 26.3.1"}, "notes": ["A carrier's mass is the harmonic mean over directions.", "The distance to the next band is the least at one k-point, among the states within 0.1 eV of the edge.", "Spin–orbit coupling on its heavy atoms can change the masses markedly.", "The moments are held in their order, which a real crystal may have lost at 300 K. Another order, even of nearly the same energy, can halve or double a heavy mass.", "Values are capped at 50 mₑ. A heavier mass is only rough, and the interpolation's noise can make it far too light.", "These masses can depend strongly on the U, and with the same U two codes differed by a quarter in one of our tests. Real carriers in such a crystal may hop as small polarons, which are left out.", "Coordinates of k are in the reciprocal axes of the conventional cell.", "The remaining notes are on the crystal's structure and ground state.", "r²SCAN+U+rVV10 can choose the wrong magnetic order, or give one to a crystal that really has none.", "A U can give moments to a compound with one d electron that really has none, as it does the metal SrVO₃, and VO₂, whose ions really pair."], "caution": "Some of these results are doubtful; see the notes after them.", "structure": {"cell": {"a": 6.85, "b": 9.116, "c": 9.927, "alpha": 105.28, "beta": 90.28, "gamma": 107.77}, "sites": [["Tl", "2i", 0.2298, 0.2592, 0.4366], ["Mo", "2i", 0.218, 0.6414, 0.2885], ["Mo", "2i", 0.3609, 0.1288, 0.9066], ["O", "2i", 0.0057, 0.4886, 0.231], ["O", "2i", 0.243, 0.2651, 0.9404], ["Cl", "2i", 0.0785, 0.8564, 0.3438], ["Cl", "2i", 0.0908, 0.8898, 0.845], ["Cl", "2i", 0.2483, 0.6604, 0.5291], ["Cl", "2i", 0.2821, 0.6876, 0.054], ["Cl", "2i", 0.4104, 0.0982, 0.1349], ["Cl", "2i", 0.417, 0.092, 0.6635], ["Cl", "2i", 0.4724, 0.5106, 0.2618]], "relaxed_in": "r²SCAN+U+rVV10 (U = 2.7 eV on Mo)", "starting_structure": "a calculated one from the Materials Project"}, "values": {"electron_mass_mₑ": 37, "electron_masses_by_direction_mₑ": {"at 7° from c": 17, "at 22° from [110]": "over 50", "at 15° from [1−10]": "over 50"}, "electron_density_of_states_mass_mₑ": 15, "effective_density_of_conduction_states_at_300_K_per_cm3": 1.5e+21, "conduction_bottom_at": "zone-boundary point k = (0.5, −0.5, 0)", "distance_to_the_next_conduction_band_of_its_spin_eV": 0.13, "hole_mass_mₑ": 5.6, "hole_masses_by_direction_mₑ": {"along a": 1.9, "along c": "over 50", "normal to the ac plane": "over 50"}, "hole_density_of_states_mass_mₑ": 7.6, "effective_density_of_valence_states_at_300_K_per_cm3": 5.2e+20, "valence_top_at": "zone-boundary point k = (0.5, −0.5, 0)", "distance_to_the_next_valence_band_of_its_spin_eV": 0.07}, "ground_state": {"method": "r²SCAN+U+rVV10", "program": "dft", "energy_above_hull_meV_per_atom": 30, "magnetic_order": "antiferromagnetic"}, "notes_on_the_results": {"notes": ["Electrons, whose edge lies at the zone-boundary point k = (0.5, −0.5, 0): 16.6 mₑ at 7° from c, 54 at 22° from [110] and 360 at 15° from [1−10], with a harmonic mean of 36.7. Their density-of-states mass, with all bands and valleys, is 15.1 mₑ. At the edge's own wavevector, the next band of its spin lies 0.19 eV higher. Among the states within 0.1 eV of the edge, that vertical distance falls to about 0.13 eV.", "Holes, whose edge lies at the zone-boundary point k = (0.5, −0.5, 0): 1.95 mₑ along a, 58 along c and 130 normal to the ac plane, with a harmonic mean of 5.57. Their density-of-states mass, with all bands and valleys, is 7.57 mₑ. At the edge's own wavevector, the next band of its spin lies 0.23 eV lower. Among the states within 0.1 eV of the edge, that vertical distance falls to about 0.07 eV.", "HSE06 puts the conduction bottom at zone-boundary point k = (0.5, 0, −0.5), so the electrons' masses may differ from these.", "HSE06 puts the valence top at zone-boundary point k = (0.5, 0, −0.5), so the holes' masses may differ from these.", "The remaining notes are on the crystal's structure and ground state.", "The gap in r²SCAN+U+rVV10 may be too narrow, but a U on Mo or W can also open a gap in a crystal that is really a metal."], "on_the_method": {"known_error": "We have no test on magnets or on bands as narrow as its electrons' and holes', whose masses depend strongly on the functional and the U, and whose real carriers often hop as small polarons."}}, "run_times": {"this_property": ["r²SCAN+U+rVV10 single point with band energies, 5 runs (24 atoms, 72 k-points, spin-polarised): from 44 s (bands at 1 k-point) to 4.1 min (bands at 320 k-points) on 16 vCPUs (AMD EPYC), summing to 12 min.", "BoltzTraP2, band interpolation and Boltzmann transport (24 atoms, 16 bands, 317 irreducible k-points): 6 s on 4 vCPUs (AMD EPYC).", "Together these used 3.2 vCPU-hours."]}}